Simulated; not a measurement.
{"formula": "Sr3SiO", "space_group": "Pnma", "property": "core-level binding energy in X-ray photoemission", "of": {"line": "O 1s"}, "method": {"name": "HSE06 without the valence electrons' spin–orbit coupling, with a core electron taken out of one atom in a supercell of 40 atoms, and the valence electrons relaxed (ΔSCF)", "program": "dft", "known_error": "In our tests without moments, this calculation in HSE06 missed 25 measured lines of B to Ti by 0.45 eV on average, mostly on the low side."}, "notes": ["The hole leaves the supercell charged. The DFT code adds 0.18 eV for its periodic images, with the electrons' permittivity of 11.3 to 11.5 that it gives in r²SCAN.", "Counted from the valence band's top, an energy tells as much of that top as of the atom's charge, and a spectrum that is counted from the Fermi level would lie higher.", "The energies are the calculation's own, with no measured line to set their scale. In the supercell, the DFT code's search for a lower state of the electrons was off. Satellites, vibrations and surfaces are left out."], "caution": "The crystal's structure or ground state is in some doubt; see the notes after the results.", "values": {"binding_energy_from_the_valence_band_top_eV": 529.01, "counted_from": "the valence band's top"}, "structure": {"cell": {"a": 7.099, "b": 10.044, "c": 7.103}, "sites": [["Sr", "4c", 0.0069, 0.25, 0.0559], ["Sr", "8d", 0.2235, 0.0289, 0.7233], ["Si", "4c", 0.4811, 0.25, -0.004], ["O", "4a", 0, 0, 0]], "relaxed_in": "r²SCAN+rVV10", "starting_structure": "a measured one from the Crystallography Open Database"}, "ground_state": {"method": "r²SCAN+rVV10", "program": "dft", "energy_above_hull_meV_per_atom": 0, "magnetic_order": "none"}, "notes_on_the_results": {"notes": ["The same calculation in plain r²SCAN gives 529.92 eV. Part of that difference is the core's own, and alike in all of the element's crystals.", "The remaining notes are on the crystal's structure and ground state.", "In r²SCAN+rVV10, a gap as narrow as this crystal's is often half the real one, or less."]}, "run_times": {"this_property": ["HSE06 single point (20 atoms, 16 k-points): 73 s on 16 vCPUs (AMD EPYC).", "r²SCAN DFPT permittivity and Born charges with their ground state (20 atoms, 72 k-points, 1,440-point k-mesh for the field's response in a reduced basis): 15 min on 16 vCPUs (AMD EPYC).", "pydefect, image-charge correction: 2 s on 4 vCPUs (AMD EPYC).", "HSE06 ΔSCF core-level binding energy from a ground state and a spin-polarised core-hole run (40 atoms, 8 k-points): 14 min on 32 vCPUs (AMD EPYC).", "r²SCAN+rVV10 single point (20 atoms, 16 k-points): 51 s on 4 vCPUs (Intel Xeon).", "r²SCAN single point (20 atoms, 16 k-points): 24 s on 4 vCPUs (Intel Xeon).", "r²SCAN ΔSCF core-level binding energy from a ground state and a spin-polarised core-hole run (40 atoms, 8 k-points): 29 s on 16 vCPUs (AMD EPYC).", "Together these used 12 vCPU-hours."]}}